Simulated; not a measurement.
{"formula": "Zr2NbGa", "space_group": "P4/mmm", "property": "Bader charges", "method": {"name": "r²SCAN, with Bader's analysis of the density", "program": "our DFT code", "known_error": "In our tests on over 100 crystals, our DFT code's and VASP's mean charges of an element differed by 0.01 e in the median, and by about 0.3 e at most, in perchlorates, where our DFT code's match a calculation with all the electrons."}, "notes": ["A Bader charge is not an oxidation state: in a salt it's usually smaller, and in an alloy it also counts how the atoms share the space.", "Our own script averages the atoms' charges, and gives any maximum of the density on a bond between two like atoms of a non-metal or metalloid to those atoms.", "Electrons between the atoms, as in an electride, count as an atom's unless the density has a maximum there."], "caution": "The crystal's structure or ground state is in some doubt; see the notes after the results.", "values": {"mean_charges_e": {"Zr": 0.88, "Nb": -0.44, "Ga": -1.33}, "mean_basin_volumes_Å3": {"Zr": 16.8, "Nb": 21.8, "Ga": 22.4}}, "structure": {"cell": {"a": 4.474, "c": 3.883}, "sites": [["Zr", "2e", 0, 0.5, 0.5], ["Nb", "1a", 0, 0, 0], ["Ga", "1c", 0.5, 0.5, 0]], "relaxed_in": "r²SCAN", "starting_structure": "a calculated one from the Alexandria database"}, "ground_state": {"method": "r²SCAN", "program": "our DFT code", "energy_above_hull_meV_per_atom": 111, "magnetic_order": "antiferromagnetic"}, "notes_on_the_results": {"notes": ["The remaining notes are on the crystal's structure and ground state.", "DFT often gives a metal weak moments that the real one lacks, so this one's may not be real."]}, "run_times": {"this_property": ["Our DFT code, r²SCAN single point with Bader charges (8 atoms, 1,458 k-points, spin-polarised): 78 s on 16 vCPUs (Intel Xeon)."]}}